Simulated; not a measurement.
{"formula": "Ce2Co4GeP3", "space_group": "P-4m2", "property": "plasma frequency and Fermi velocity", "method": {"name": "r²SCAN", "program": "The DFT code and BoltzTraP2 26.3.1", "known_error": "In our tests on 28 metals, its plasma frequencies missed the measured ones by 13% in the median and were mostly too high, most of all in the magnets Fe and FeSn, at 1.7 and 2.6 times the measured."}, "notes": ["BoltzTraP2 interpolated the bands from 324 irreducible k-points. The sums over the Fermi surface are at 300 K, without spin–orbit coupling. The plasma frequency is Drude's, unscreened. All electrons are taken to have one mean free path λ, which isn't calculated. Correlations that make electrons heavier are left out.", "These are the figures of the magnetic order that is given, and can change much with that order.", "Where Ce's 4f states lie at the Fermi level, their correlation can make the real velocity and plasma frequency far lower.", "The remaining notes are on the crystal's structure and ground state.", "r²SCAN leaves the 4f electron of trivalent Ce at the Fermi level, which can make an insulator a metal. A partly filled 4f shell has several states in r²SCAN, and a calculation can end in one that is up to 0.1 eV per atom above the lowest. r²SCAN puts the magnetic metals Cr, Fe and Co too low in energy beside many of their compounds, so one that has been made can seem unstable, most of all where that element is among its competing phases.", "r²SCAN can give a metal moments that are too large, or that the real one lacks, and can choose the wrong order."], "caution": "The crystal's structure or ground state is in some doubt; see the notes after the results.", "values": {"plasma_frequency_eV": 3.08, "rms_fermi_velocity_1e5_m_per_s": 3.21, "resistivity_times_mean_free_path_1e-16_ohm_m2": 17.9, "lowest_plasma_frequency_eV": 1.34, "highest_plasma_frequency_eV": 3.65, "resistivity_times_mean_free_path_along_best_axis_1e-16_ohm_m2": 12.8, "resistivity_times_mean_free_path_along_worst_axis_1e-16_ohm_m2": 83.3, "spin_polarisation_of_current_percent": 31}, "structure": {"cell": {"a": 3.989, "c": 9.147}, "sites": [["Ce", "2g", 0, 0.5, 0.2442], ["Co", "1a", 0, 0, 0], ["Co", "1b", 0.5, 0.5, 0], ["Co", "2g", 0, 0.5, 0.6242], ["Ge", "1c", 0.5, 0.5, 0.5], ["P", "1d", 0, 0, 0.5], ["P", "2g", 0, 0.5, 0.871]], "relaxed_in": "r²SCAN", "starting_structure": "a calculated one from the Alexandria database"}, "ground_state": {"method": "r²SCAN", "program": "dft", "energy_above_hull_meV_per_atom": 16, "magnetic_order": "ferromagnetic", "kind_of_order_is_decided_in_this_method": false}, "notes_on_the_results": {"notes": ["The plasma frequency is 3.65 eV in the ab plane and 1.34 along c, with a root mean square of 3.08.", "The resistivity times λ is 12.8 × 10⁻¹⁶ Ω m² in the ab plane and 83.3 along c, with a harmonic mean of 17.9.", "The mean plasma frequency is 2.49 eV for the majority spin and 1.81 eV for the minority spin, which add in squares. In these sums the two spins have 0.29 and 0.23 states per eV and atom, with root-mean-square velocities of 3.47 and 2.83 × 10⁵ m/s. With one relaxation time, the current's spin polarisation is 31%, in favour of the majority spin.", "The remaining notes are on the crystal's structure and ground state.", "The magnetic order is undecided, since the lowest states are too close to rank with confidence."]}, "run_times": {"this_property": ["r²SCAN single point with band energies, 5 runs (10 atoms, 784 k-points, spin-polarised): from 18 s (bands at 60 k-points) to 32 s (bands at 320 k-points) on 16 vCPUs (AMD EPYC), summing to 2.1 min.", "BoltzTraP2, band interpolation and Boltzmann transport, 3 runs (10 atoms, 13 bands): from 3 s (60 irreducible k-points) to 6 s (324 irreducible k-points) on 4 vCPUs (AMD EPYC), summing to 13 s.", "Together these used 34 vCPU-minutes."]}}